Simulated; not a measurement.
{"formula": "BeAl2Po4", "space_group": "I-4", "property": "electric field gradients and quadrupole couplings", "method": {"name": "r²SCAN+rVV10", "program": "dft", "known_error": "In our tests on 74 crystals, 83 quadrupole couplings of various elements lay typically 10% from the measured ones, and within 25% four times in five, though small ones can be far off."}, "notes": ["The gradients are for atoms at rest. Vzz is the tensor's principal value of largest size. A coupling is the size of eQVzz/h, for the isotope's tabulated quadrupole moment Q (Stone, IAEA, INDC(NDS)-0833, 2021). A site's number counts its element's sites in the structure's order.", "Spin–orbit coupling is left out, which can move the gradients at and beside Po. In our tests it moved some heavy elements' by next to nothing, and Bi's in Bi₂Se₃ by over half.", "We haven't compared a gradient at Po with measurement, so the known error doesn't cover it.", "The remaining notes are on the crystal's structure and ground state.", "Nearly all the compounds of Po from which the hull is built are copies of like elements' compounds, so a missing competing phase is likelier than usual.", "Without spin–orbit coupling, the gap in r²SCAN+rVV10 of a compound of Pb, Bi or Po can be far wider than the real one, as it is in PbTe and Bi₂Te₃.", "With spin–orbit coupling a gap in r²SCAN+rVV10 is usually too narrow, so it needn't be nearer the real one than the gap without."], "values": {"sites": {"Be": {"Vzz_1e21_V_per_m2": 0.0}, "Al1": {"Vzz_1e21_V_per_m2": 0.31, "asymmetry": 0.0, "Vzz_axis": "along c", "isotope": "27Al", "quadrupole_coupling_size_MHz": 1.1, "highest_NQR_line_MHz": 0.331}, "Al2": {"Vzz_1e21_V_per_m2": 0.006, "asymmetry": 0.0, "Vzz_axis": "along c", "isotope": "27Al", "quadrupole_coupling_size_MHz": 0.023, "highest_NQR_line_MHz": 0.007}, "Po": {"Vzz_1e21_V_per_m2": -50.9, "asymmetry": 0.36}}}, "structure": {"cell": {"a": 6.035, "c": 12.092}, "sites": [["Be", "2a", 0, 0, 0], ["Al", "2b", 0, 0, 0.5], ["Al", "2c", 0, 0.5, 0.25], ["Po", "8g", 0.2164, 0.2581, 0.8703]], "relaxed_in": "r²SCAN+rVV10", "starting_structure": "a guess, made by putting other elements into another crystal's structure, with its cell estimated from like compounds, by learned potentials and a fit to DFT's volumes"}, "ground_state": {"method": "r²SCAN+rVV10", "program": "dft", "energy_above_hull_meV_per_atom": 0, "magnetic_order": "none"}, "notes_on_the_results": {"notes": ["By Löwdin's projections, Al1's p orbital along the axis of Vzz holds 0.60 electrons, and the two across it 0.62 each on average; Al2's p orbital along the axis of Vzz holds 0.63 electrons, and the two across it 0.62 each on average. These counts move charge from anions to cations, so they compare only between sites with like neighbours, and to about 0.03 electron. In our tests an imbalance of under 0.2 electron followed the gradient poorly.", "At Be, Vzz is under 0.005 in size, and is counted as zero."]}, "run_times": {"this_property": ["r²SCAN+rVV10 single point with electric field gradients (7 atoms, 200 k-points): 37 s on 4 vCPUs (Intel Xeon).", "r²SCAN+rVV10 single point (7 atoms, 200 k-points): 53 s on 4 vCPUs (Intel Xeon).", "Together these used 6.0 vCPU-minutes."]}}